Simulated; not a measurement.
{"material": "amorphous SiO₂/largely crystalline HfO₂ with an oxide layer of W, at 3.6×10¹⁴ cations/cm²", "family": "thinner and thicker dipole layers between amorphous silica and largely crystalline hafnia", "design": {"dopant": "W", "codopant": null, "share": 50, "cations": 4}, "added_cations_1e14_per_cm2": {"W": 3.63}, "method": "Learned potentials made this structure. NEP89 quenched the two films, and PET-MAD relaxed them, and then, with every mass set to 25 u, melted the middle of the stack at 5000 K, held it at 3200 K for 4.5 ps, cooled it to 1400 K in 9 ps and then to 100 K, and relaxed it. r²SCAN at 500 eV (PAW, Γ point, dipole correction) then relaxed it for up to 12 steps, towards 0.12 eV/Å. Atoms tagged 0 stayed where the potentials put them, and those tagged 2 moved as one body. The undoped stacks' and crystalline oxides' values were calculated beforehand in the DFT code, with the same PAW files. A threshold shift is the vacuum step of a blank, which is the same stack with a layer of HfO₂, less this stack's. The blank's layer has as many cations as this one. What HSE06 adds to the blank is taken from a blank with eight. No cell was tested for whether bonds still join the silica to the hafnia.", "check_against_measurements": "At this dose the method failed its check. With La, Al and Y, mean shifts from the blank were 0.165 V off, where predicting no shift gives 0.166, though the three came out in the measured order. From the stack with no layer, which wasn't the check's zero, they were 0.05 V off. The measured values were interpolated or scaled from other doses, and the other elements and quantities are unchecked at this one. No measured shift was compared for W.", "limits": "There is no silicon channel, gate metal or fixed charge, and the layer was put at the interface by hand. The potentials have no explicit long-range electrostatics. PET-MAD's energies favour large dipoles more than r²SCAN's do, so it probably exaggerates differences between layers. The slab's free faces can set its gap. The melt's height is fixed by an assumed volume for each oxide, which the added thickness mostly repeats.", "note": "This is one small glass. Its step scatters from glass to glass by 0.6 to 1.2 V, depending on the layer, so only the mean of many is a prediction. A state's shares are as the DFT code divides it among the atoms, and another division would give other shares.", "zero_of_the_shifts": "The blank only adds HfO₂ to HfO₂, which should shift nothing, yet its vacuum step lies 0.21 ± 0.05 V from that of the stack with no layer, for an unknown cause. So the zero of these shifts is unsure by about that much, and those from the blank were mostly more negative than the measured ones. This layer's mean shift is negative from the blank and positive from the stack with no layer, so the calculation doesn't show which way it moves a threshold.", "threshold_shift_of_all_cells_V": {"mean": -0.189, "standard_error": 0.075, "cells": 126, "mean_from_the_stack_with_no_layer": 0.023}, "r2SCAN": {"vacuum_step_hafnia_less_silica_eV": -0.907, "slab_gap_eV": 2.762, "highest_filled_state_shares": {"Si": 0.0, "O": 0.96, "Hf": 0.04, "W": 0.0}, "lowest_empty_state_shares": {"Si": 0.02, "O": 0.39, "Hf": 0.01, "W": 0.58}, "threshold_shift_V": -0.246, "largest_force_left_eV_per_angstrom": 0.077, "dopants": {"W": {"effective_coordination_number": 4.36, "oxygen_bond_angstrom": 1.827, "share_of_its_oxygens_on_Si": 0.5, "share_of_its_oxygens_on_Hf": 0.33}}, "Si_O_Si_bridges": 43, "oxygens_on_one_Si": 10, "O_O_bonds": 0}, "structure_from_the_learned_potentials": {"cell_angstrom": [10.5, 10.5, 29.0], "elements": "Si O O O O Si O Si O O O O O O O O Si O O O O Si Si O Si Si Si Si O O O O O O O O O Si O O O Si Si O O O Si O Si Si Si Si O O Si O O O O O O O Si Si O O Si Si O Si O O Hf O O O Hf O O Hf O Hf Hf Hf O O O Hf Hf Hf O O O O O O O O O O O Hf O Hf Hf O O O Hf Hf O Hf O Hf O O O O O Hf Hf O O O O O Hf O O O O Hf Hf O Hf O O O O O O O Hf Hf W O O O O O O W O W O W O O O O", "tags": "1111100110011010000000000111011101111111110010011001101101101011000000012121111111212112121212121221222211211111112122222122211122122111222212221111111111111111", "positions_angstrom": [[0.851, 6.453, 11.408], [6.548, 3.656, 11.287], [7.224, 1.698, 12.977], [1.298, 5.81, 9.981], [3.889, 10.45, 10.42], [8.188, 0.898, 6.96], [1.486, 5.811, 5.311], [3.563, 0.739, 11.778], [3.647, 1.694, 14.665], [5.612, 6.841, 7.308], [10.018, 4.666, 8.57], [7.169, 6.164, 11.794], [9.156, 0.875, 14.417], [2.063, 1.444, 7.931], [9.071, 9.085, 10.276], [3.98, 1.221, 5.982], [5.26, 0.381, 6.553], [0.76, 6.857, 7.626], [5.217, 0.581, 8.154], [10.128, 4.132, 6.064], [8.543, 2.496, 7.287], [6.962, 6.324, 8.106], [1.515, 7.2, 6.22], [6.756, 0.891, 6.148], [4.861, 9.972, 9.262], [3.512, 5.379, 12.586], [0.541, 1.521, 11.488], [7.548, 1.046, 14.435], [9.312, 0.175, 5.986], [2.16, 1.557, 11.652], [4.315, 6.124, 13.804], [3.099, 3.894, 13.105], [3.102, 7.544, 6.434], [0.7, 8.039, 11.419], [8.788, 7.904, 18.279], [3.407, 10.221, 13.037], [6.309, 9.453, 9.898], [10.229, 2.056, 14.201], [1.284, 9.994, 9.977], [0.228, 1.752, 9.857], [6.412, 5.52, 9.407], [6.044, 2.631, 12.434], [1.259, 4.335, 6.024], [4.125, 8.691, 8.569], [4.576, 5.418, 11.345], [7.865, 5.227, 7.241], [2.407, 1.551, 6.301], [8.383, 5.113, 13.892], [8.484, 6.241, 12.722], [0.943, 5.465, 8.448], [9.067, 4.085, 7.319], [7.793, 9.161, 9.273], [3.95, 4.184, 15.549], [0.387, 9.993, 7.85], [0.059, 9.384, 10.878], [0.085, 5.856, 15.7], [1.448, 0.438, 5.605], [10.36, 0.104, 11.926], [4.794, 1.776, 11.89], [7.754, 7.709, 8.539], [9.88, 5.97, 11.947], [8.077, 10.421, 8.305], [6.151, 5.199, 10.958], [4.003, 3.164, 14.263], [0.643, 8.482, 5.668], [5.111, 9.277, 6.229], [0.287, 9.986, 6.227], [4.492, 8.036, 7.112], [2.027, 2.975, 5.567], [0.948, 0.635, 8.851], [1.867, 4.512, 7.528], [10.419, 2.52, 12.627], [8.465, 9.724, 22.15], [8.347, 7.679, 13.554], [4.584, 9.717, 23.637], [3.574, 2.715, 20.072], [10.161, 1.009, 19.517], [1.04, 1.09, 17.988], [5.745, 5.59, 16.919], [2.186, 2.741, 18.478], [8.463, 4.43, 17.372], [4.925, 7.987, 19.578], [0.63, 0.962, 23.247], [2.204, 6.282, 18.376], [7.35, 0.975, 21.867], [8.644, 5.917, 19.858], [6.304, 8.034, 18.028], [5.882, 0.97, 23.261], [7.466, 6.361, 18.167], [3.222, 6.208, 22.156], [3.53, 9.815, 19.989], [1.776, 9.71, 23.675], [5.999, 6.099, 19.588], [4.585, 6.212, 23.638], [3.464, 6.24, 20.04], [1.777, 6.207, 23.675], [2.113, 6.122, 12.347], [7.03, 6.224, 23.689], [1.78, 2.709, 23.674], [0.828, 2.729, 19.962], [4.635, 4.468, 21.673], [0.633, 7.961, 23.252], [4.631, 0.965, 21.675], [0.632, 4.46, 23.251], [2.303, 9.775, 18.263], [7.174, 1.94, 15.735], [4.588, 2.72, 23.63], [6.01, 2.981, 19.01], [7.492, 2.301, 17.725], [10.278, 8.032, 19.568], [1.113, 9.465, 14.136], [4.903, 0.965, 19.508], [3.018, 6.542, 16.321], [10.084, 4.424, 19.552], [9.878, 0.974, 21.663], [3.41, 4.471, 18.17], [9.882, 7.969, 21.668], [4.635, 7.96, 21.678], [9.835, 9.724, 23.621], [5.881, 4.47, 23.263], [8.468, 6.224, 22.156], [3.524, 8.031, 18.222], [7.353, 7.972, 21.87], [7.03, 2.721, 23.683], [7.027, 9.721, 23.68], [8.81, 0.833, 17.975], [4.784, 4.477, 19.588], [6.056, 9.706, 19.903], [2.104, 0.96, 21.859], [9.836, 6.218, 23.629], [6.274, 0.72, 17.966], [8.466, 2.724, 22.152], [3.221, 9.711, 22.158], [0.739, 6.223, 19.82], [7.534, 9.642, 18.44], [0.925, 4.417, 18.015], [9.879, 4.472, 21.667], [2.108, 7.959, 21.866], [7.352, 4.477, 21.872], [2.104, 4.46, 21.861], [8.756, 2.771, 19.732], [9.838, 2.72, 23.623], [5.883, 7.967, 23.265], [3.22, 2.712, 22.153], [9.12, 5.024, 15.626], [9.761, 3.321, 15.129], [1.084, 8.006, 17.993], [3.514, 1.094, 18.116], [1.134, 1.542, 14.803], [5.527, 3.444, 13.735], [0.823, 9.786, 19.754], [7.317, 8.338, 14.991], [8.8, 9.77, 20.043], [2.32, 0.084, 14.594], [8.002, 6.582, 15.984], [4.498, 5.938, 15.666], [2.781, 9.899, 16.163], [8.017, 9.214, 16.324], [6.891, 10.008, 14.253], [5.697, 7.646, 15.248]]}, "structure_after_r2SCAN": {"cell_angstrom": [10.5, 10.5, 29.0], "elements": "Si O O O O Si O Si O O O O O O O O Si O O O O Si Si O Si Si Si Si O O O O O O O O O Si O O O Si Si O O O Si O Si Si Si Si O O Si O O O O O O O Si Si O O Si Si O Si O O Hf O O O Hf O O Hf O Hf Hf Hf O O O Hf Hf Hf O O O O O O O O O O O Hf O Hf Hf O O O Hf Hf O Hf O Hf O O O O O Hf Hf O O O O O Hf O O O O Hf Hf O Hf O O O O O O O Hf Hf W O O O O O O W O W O W O O O O", "tags": "1111100110011010000000000111011101111111110010011001101101101011000000012121111111212112121212121221222211211111112122222122211122122111222212221111111111111111", "positions_angstrom": [[0.967, 6.462, 11.41], [6.7, 3.624, 11.228], [7.401, 1.716, 12.979], [1.346, 5.814, 9.966], [3.916, 10.45, 10.434], [8.188, 0.898, 6.96], [1.486, 5.811, 5.311], [3.706, 0.743, 11.81], [3.874, 1.758, 14.673], [5.612, 6.841, 7.308], [10.018, 4.666, 8.57], [7.341, 6.114, 11.798], [9.377, 0.928, 14.428], [2.063, 1.444, 7.931], [9.084, 9.096, 10.283], [3.98, 1.221, 5.982], [5.26, 0.381, 6.553], [0.76, 6.857, 7.626], [5.217, 0.581, 8.154], [10.128, 4.132, 6.064], [8.543, 2.496, 7.287], [6.962, 6.324, 8.106], [1.515, 7.2, 6.22], [6.756, 0.891, 6.148], [4.861, 9.972, 9.262], [3.668, 5.442, 12.62], [0.652, 1.507, 11.518], [7.767, 1.081, 14.438], [9.312, 0.175, 5.986], [2.27, 1.506, 11.726], [4.47, 6.214, 13.821], [3.252, 3.97, 13.172], [3.102, 7.544, 6.434], [0.73, 8.041, 11.429], [9.078, 7.945, 18.293], [3.658, 10.246, 13.09], [6.314, 9.449, 9.888], [10.452, 2.107, 14.228], [1.295, 9.98, 9.958], [0.319, 1.766, 9.893], [6.462, 5.528, 9.416], [6.211, 2.618, 12.4], [1.259, 4.335, 6.024], [4.125, 8.691, 8.569], [4.735, 5.413, 11.388], [7.865, 5.227, 7.241], [2.407, 1.551, 6.301], [8.541, 5.124, 13.937], [8.64, 6.224, 12.744], [0.943, 5.465, 8.448], [9.067, 4.085, 7.319], [7.803, 9.16, 9.279], [4.258, 4.241, 15.566], [0.387, 9.993, 7.85], [0.081, 9.382, 10.883], [0.318, 5.921, 15.642], [1.448, 0.438, 5.605], [10.415, 0.11, 11.926], [4.948, 1.773, 11.858], [7.754, 7.709, 8.539], [10.035, 5.919, 11.982], [8.077, 10.421, 8.305], [6.293, 5.177, 10.972], [4.217, 3.234, 14.275], [0.643, 8.482, 5.668], [5.111, 9.277, 6.229], [0.287, 9.986, 6.227], [4.492, 8.036, 7.112], [2.027, 2.975, 5.567], [0.948, 0.635, 8.851], [1.867, 4.512, 7.528], [10.585, 2.543, 12.646], [8.788, 9.763, 22.173], [8.523, 7.682, 13.53], [4.908, 9.756, 23.659], [3.883, 2.75, 20.089], [10.457, 1.044, 19.53], [1.329, 1.13, 18.012], [6.001, 5.671, 16.932], [2.482, 2.773, 18.502], [8.732, 4.504, 17.387], [5.218, 8.032, 19.597], [0.954, 1.002, 23.27], [2.495, 6.305, 18.413], [7.673, 1.014, 21.89], [8.96, 5.979, 19.884], [6.593, 8.083, 18.057], [6.205, 1.009, 23.284], [7.748, 6.415, 18.191], [3.545, 6.247, 22.179], [3.839, 9.844, 20.011], [2.099, 9.749, 23.698], [6.302, 6.134, 19.604], [4.908, 6.251, 23.661], [3.775, 6.278, 20.059], [2.1, 6.246, 23.698], [2.276, 6.174, 12.298], [7.353, 6.263, 23.712], [2.103, 2.748, 23.697], [1.132, 2.772, 19.982], [4.958, 4.507, 21.696], [0.956, 8.0, 23.275], [4.954, 1.004, 21.698], [0.955, 4.499, 23.274], [2.586, 9.798, 18.292], [7.412, 1.982, 15.74], [4.911, 2.759, 23.653], [6.315, 3.039, 19.022], [7.773, 2.335, 17.738], [10.565, 8.055, 19.587], [1.319, 9.574, 14.115], [5.197, 1.004, 19.532], [3.26, 6.562, 16.353], [10.384, 4.467, 19.577], [10.201, 1.014, 21.686], [3.704, 4.502, 18.193], [10.205, 8.008, 21.691], [4.958, 7.999, 21.701], [10.158, 9.763, 23.644], [6.204, 4.509, 23.286], [8.791, 6.263, 22.179], [3.822, 8.073, 18.234], [7.676, 8.011, 21.893], [7.354, 2.76, 23.706], [7.35, 9.76, 23.703], [9.103, 0.878, 17.986], [5.082, 4.519, 19.611], [6.362, 9.752, 19.929], [2.427, 0.999, 21.882], [10.159, 6.257, 23.652], [6.569, 0.768, 17.996], [8.789, 2.764, 22.175], [3.544, 9.75, 22.18], [1.047, 6.249, 19.856], [7.83, 9.685, 18.463], [1.206, 4.458, 18.028], [10.202, 4.511, 21.69], [2.431, 7.998, 21.889], [7.675, 4.516, 21.895], [2.427, 4.499, 21.884], [9.06, 2.806, 19.746], [10.161, 2.759, 23.646], [6.206, 8.007, 23.288], [3.543, 2.751, 22.176], [9.358, 5.077, 15.637], [10.005, 3.381, 15.148], [1.371, 8.024, 18.026], [3.81, 1.116, 18.145], [1.368, 1.614, 14.82], [5.71, 3.491, 13.665], [1.124, 9.816, 19.772], [7.567, 8.371, 15.014], [9.111, 9.811, 20.06], [2.547, 0.148, 14.614], [8.257, 6.655, 15.987], [4.755, 6.014, 15.681], [2.986, 9.94, 16.177], [8.286, 9.249, 16.336], [7.126, 10.04, 14.274], [5.926, 7.705, 15.268]]}, "run_times": ["melt and quench of 2 cells with the learned potential PET-MAD, 64 runs (160 atoms): 2,167 to 4,503 s each on 4 vCPUs (AMD EPYC, Intel Xeon).", "r²SCAN relaxation, 128 runs (160 atoms): 120 to 863 s each on 16 vCPUs (AMD EPYC, Intel Xeon).", "HSE06 single point, 4 runs (160 atoms): 440 to 1,287 s each on 16 vCPUs (AMD EPYC, Intel Xeon)."]}